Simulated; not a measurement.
{"formula": "Nb3Al", "space_group": "Pm-3n", "property": "optical response and colour of a metal", "method": {"name": "r²SCAN", "program": "dft", "known_error": "In our tests on 21 metals, its reflectance near 633 nm missed the measured one by 4 percentage points in the median, but by 19 to 28 in copper, TiN and AuAl₂, and in an earlier test by 38 in VN."}, "notes": ["The spectrum is that of independent particles, without local fields or spin–orbit coupling. The free electrons' damping isn't calculated, but taken as 0.1 eV. The transitions between bands are smeared by 0.1 eV, and their lifetimes, which would smooth peaks and dips, are left out.", "A reflectance is a flat surface's at normal incidence, and the colour is that of its mirror reflection in daylight. They and ε are means over polarisations. The film is free-standing and has that mean ε, and the sunlight is AM1.5G. The sphere is far smaller than the wavelength, and a value for a range is a mean over photon energy. The dip is the lowest clear local minimum from 390 to 750 nm, and its place is only rough.", "The lowest plasmon is taken as the first energy at which ε₁ rises through zero with an ε₂ under 2, or under 5 if that zero is sharp. The strongest peak of energy loss can lie far higher. Over 8 eV ε₁ often grazes zero, so the plasmon can be many eV wide, and another zero could have counted. Its energy hasn't been tested against measurement."], "values": {"unscreened_plasma_energy_of_free_electrons_eV": 4.37, "lowest_plasmon_eV": 19.22, "interband_onset_eV": null, "reflectance_percent": {"450 nm": 54, "550 nm": 60, "633 nm": 61, "650 nm": 61}, "permittivity_at_633_nm": {"ε1": -3.0, "ε2": 29}, "dip_in_reflectance": {"wavelength_nm": 480, "reflectance_percent": 52}, "interband_ε2": {"0.5 eV": 97, "0.75 eV": 51, "1 eV": 31, "1.25 eV": 34, "1.5 eV": 29, "2 eV": 28, "3 eV": 22, "5 eV": 11}, "plasmonic_quality_−ε1/ε2_at_633_nm": 0.1, "colour_CIELAB": {"L*": 81, "a*": 1, "b*": 4, "C*": 5}, "sunlight_absorbed_by_an_opaque_piece_percent": 36, "daylight_through_a_10_nm_film_percent": 18, "absorption_of_a_small_sphere_in_water_um2_per_um3": {"400 to 700 nm": 11, "700 to 1350 nm": 4.5}, "mean_interband_ε2_from_800_to_2500_nm": 44}, "structure": {"cell": {"a": 5.184}, "sites": [["Nb", "6c", 0.25, 0, 0.5], ["Al", "2a", 0, 0, 0]], "relaxed_in": "r²SCAN", "starting_structure": "a calculated one from the Materials Project"}, "ground_state": {"method": "r²SCAN", "program": "dft", "energy_above_hull_meV_per_atom": 37, "magnetic_order": "none"}, "notes_on_the_results": {"notes": ["The mean ε₁ first rises through zero at 1.69 eV, but with an ε₂ of 29 that is too damped to count as a plasmon. The lowest zero that is sharp, or has little loss, is the plasmon at 19.22 eV.", "Up to 8 eV, the mean ε₂ of the transitions between bands has a local peak of 25 at 2.8 eV. It is already over 1 at 0.3 eV, the lowest energy that is looked at, so no onset is given. A clear window, in which it stays under 1 just above the plasmon, is looked for only where the plasmon lies under 5 eV.", "Between 0.5 and 5 eV, a small sphere of it in water absorbs with its most prominent peak at 2.52 eV, where its cross-section for each volume is 14 μm² per μm³ and ε is −0.56 + 18i. By 5 eV that cross-section has risen further, to 47. The sphere's plasmon needs ε₁ near −3.5 and a small ε₂."]}, "run_times": {"this_property": ["r²SCAN single point with independent-particle optics (8 atoms, 500 k-points, 72 empty bands): 2.0 min on 4 vCPUs (AMD EPYC)."]}}